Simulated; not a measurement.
{"formula": "Ba2PdP3", "space_group": "P2_1/c", "property": "Bader charges", "method": {"name": "r²SCAN+rVV10, with Bader's analysis of the density", "program": "our DFT code", "known_error": "In our tests on over 100 crystals, our DFT code's and VASP's mean charges of an element differed by 0.01 e in the median, and by about 0.3 e at most, in perchlorates, where our DFT code's match a calculation with all the electrons."}, "notes": ["Sites are numbered by element in the order of the structure's list, and are given only where an element's atoms differ by 0.05 e or more.", "A Bader charge is not an oxidation state: in a salt it's usually smaller, and in an alloy it also counts how the atoms share the space.", "Our own script averages the atoms' charges, and gives any maximum of the density on a bond between two like atoms of a non-metal or metalloid to those atoms.", "Electrons between the atoms, as in an electride, count as an atom's unless the density has a maximum there."], "structure": {"cell": {"a": 6.451, "b": 7.202, "c": 12.822, "beta": 91.89}, "sites": [["Ba", "4e", 0.1214, 0.2446, 0.1629], ["Ba", "4e", 0.3321, 0.7491, 0.5609], ["Pd", "4e", 0.3843, 0.6, 0.3065], ["P", "4e", 0.1845, 0.108, 0.9047], ["P", "4e", 0.1853, 0.0918, 0.4046], ["P", "4e", 0.4031, 0.5733, 0.808]], "relaxed_in": "r²SCAN+rVV10", "starting_structure": "a calculated one from the Materials Project"}, "values": {"mean_charges_e": {"Ba": 1.33, "Pd": -0.48, "P": -0.72}, "charges_of_unlike_sites_e": {"P1": -0.82, "P2": -0.7, "P3": -0.65}, "mean_basin_volumes_Å3": {"Ba": 26.2, "Pd": 22.9, "P": 24.5}}, "ground_state": {"method": "r²SCAN+rVV10", "program": "our DFT code", "energy_above_hull_meV_per_atom": 0, "magnetic_order": "none"}, "run_times": {"this_property": ["Our DFT code, r²SCAN+rVV10 single point with Bader charges (24 atoms, 144 k-points): 33 s on 16 vCPUs (AMD EPYC)."]}}